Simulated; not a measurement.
{"formula": "ScZrFeIr", "space_group": "F-43m", "property": "Mössbauer parameters", "of": {"nucleus": "193Ir"}, "method": {"name": "r²SCAN", "program": "dft", "known_error": "These runs use the DFT code's usual PAW data, as the ground state did."}, "notes": ["The hyperfine field rests on the calculated magnetic order, leaves out its orbital and dipolar parts, which can be as large, and isn't given as a value. It has hardly been tested at this nucleus, and may be several times off.", "Spin–orbit coupling is left out, which can move the gradients at and beside Ir. In our tests it moved some heavy elements' by next to nothing, and Bi's in Bi₂Se₃ by over half.", "The gradients are those of the magnetic state, whose order, uneven filling of the orbitals or slight distortion can give a site a gradient or an asymmetry that the structure's symmetry forbids.", "The remaining notes are on the crystal's structure and ground state.", "r²SCAN puts the magnetic metals Cr, Fe and Co too low in energy beside many of their compounds, so one that has been made can seem unstable, most of all where that element is among its competing phases.", "r²SCAN can give a metal moments that are too large, or that the real one lacks, and can choose the wrong order."], "caution": "The crystal's structure or ground state is in some doubt; see the notes after the results.", "values": {"sites": {"Ir": {"isomer_shift_mm_per_s": 2.14, "quadrupole_splitting_mm_per_s": -0.39, "Vzz_1e21_V_per_m2": -2.5, "asymmetry": 0, "Vzz_axis": "along ⟨100⟩", "contact_hyperfine_field_T": null}}}, "structure": {"cell": {"a": 6.428}, "sites": [["Sc", "4a", 0, 0, 0], ["Zr", "4b", 0.5, 0.5, 0.5], ["Fe", "4c", 0.25, 0.25, 0.25], ["Ir", "4d", 0.75, 0.75, 0.75]], "relaxed_in": "r²SCAN", "starting_structure": "a calculated one from the Alexandria database"}, "ground_state": {"method": "r²SCAN", "program": "dft", "energy_above_hull_meV_per_atom": 95, "magnetic_order": "antiferromagnetic"}, "notes_on_the_results": {"notes": ["The parameters are for atoms at rest. Velocities are for the γ ray of 73 keV. The splitting has the sign of eQVzz, for the ground level's tabulated quadrupole moment Q of +751 mb (Stone, IAEA, INDC(NDS)-0833, 2021).", "At Ir the calculation gives a contact hyperfine field of size 26.4 T.", "By Löwdin's projections in the DFT code, Ir's d orbitals hold 8.04 electrons, and dxy + dx²−y² − (dxz + dyz)/2 − dz² is 0.00, with z along the axis of Vzz. These counts move charge from anions to cations, so they compare only between sites with like neighbours, and to about 0.03 electron. A positive imbalance makes Vzz more positive, but uneven p orbitals, which aren't counted, often outweigh it.", "The isomer shift is against Ir metal, from the density at the nucleus by a straight line that is fitted to the measured shifts of 7 sites. So few sites make the known error itself unsure, and five of them are complex ions, which we calculated in salts of our own choice.", "The structure's symmetry would allow no gradient at Ir, but the magnetic order, or a distortion too slight to be shown, breaks that symmetry.", "The remaining notes are on the crystal's structure and ground state.", "In its magnetic order, a distortion strains the crystal by up to 0.4%, which is averaged out in the structure that is given."]}, "run_times": {"this_property": ["r²SCAN single point with electric field gradients (8 atoms, 2,916 k-points, spin-polarised): 66 s on 16 vCPUs (Intel Xeon).", "r²SCAN single point with electric field gradients on a coarser k-mesh as a check, 3 runs (8 atoms, 1,372 k-points, spin-polarised): 3.5 to 6.6 min each on 4 vCPUs (Intel Xeon), summing to 16 min.", "r²SCAN search for the lowest filling of the orbitals with electric field gradients on a coarser k-mesh as a check (8 atoms, 1,372 k-points, spin-polarised): 4.3 min on 4 vCPUs (Intel Xeon).", "r²SCAN single point (8 atoms, 640 k-points, spin-polarised): 83 s on 4 vCPUs (AMD EPYC).", "Together these used 1.7 vCPU-hours."]}}